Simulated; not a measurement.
{"formula": "Al2Si4O10(O2)", "space_group": "P-1", "property": "a calculation that gave no result", "of": {"calculation": "a search for hops in a learned potential", "settings": {"ion": "Al", "by": "interstitial"}}, "method": {"name": "a search for hops in a learned potential, for the crystal as relaxed in r²SCAN+rVV10", "program": "UPET 0.3.1, and the DFT code"}, "notes": ["The remaining notes are on the crystal's structure and ground state.", "The gap in r²SCAN+rVV10 is typically 20 to 30% too narrow, by our tests."], "structure": {"cell": {"a": 5.214, "b": 5.222, "c": 9.274, "alpha": 85.96, "beta": 79.53, "gamma": 60.08}, "sites": [["Al", "2i", 0.1857, 0.1854, -0.0002], ["Si", "2i", 0.2394, 0.5065, 0.7033], ["Si", "2i", 0.4151, 0.1499, 0.2978], ["O", "2i", 0.0569, 0.9217, 0.072], ["O", "2i", 0.0624, 0.2839, 0.3643], ["O", "2i", 0.1394, 0.4959, 0.8802], ["O", "2i", 0.3937, 0.174, 0.6367], ["O", "2i", 0.4724, 0.6288, 0.6655], ["O", "2i", 0.4591, 0.1028, 0.1205]], "relaxed_in": "r²SCAN+rVV10", "starting_structure": "a calculated one from the Alexandria database"}, "ground_state": {"method": "r²SCAN+rVV10", "program": "dft", "energy_above_hull_meV_per_atom": 82, "magnetic_order": "none"}, "notes_on_the_results": {"notes": ["No barrier is given for interstitial Al, since the search in the learned potential failed to reach the saddle of a hop that may decide the barrier, and a second search, in PET-OMat, gave no sound path either. So DFT had no sound path to calculate. The search ran in the learned potential PET-MAD, in a supercell of 72 atoms that repeats every 10.3 Å, with the crystal's lattice held. The interstitial and its saddles were then relaxed again in a cell of 288 atoms (15.3 Å), whose energies are given. The potential has no notion of charge. The interstitial is at (0.50, 0.50, 0.00), with 6 O at 1.83 to 2.03 Å. Energies are counted from the interstitial's lowest form. The lowest hop is one in which 2 atoms move, but not in step, by 3.10 and 2.84 Å, with its saddle at 3.37 eV (2.75 in the smaller cell). Of 6 candidate hops, 1 was followed to a saddle. As the potential relaxes them, without DFT, the hops that it followed to a saddle cross the crystal along b at 3.37 eV, which is at best an upper limit. That figure doesn't count as a value. Halfway along, and roughly relaxed by the potential in the smaller cell, one hop whose saddle wasn't reached lies at 1.05 eV. The search broke down there, so that is no result. The search was then repeated with PET-OMat as the potential. As the potential relaxes them, without DFT, the hops that it followed to a saddle cross the crystal along b at 2.99 eV, which is at best an upper limit. That figure doesn't count as a value. Halfway along, and roughly relaxed by the potential in the smaller cell, one hop whose saddle wasn't reached lies at 2.34 eV. The search broke down there, so that is no result. Its band had its highest image at 3.82 eV when given up, which is no result either. Every barrier, place, length and energy here, but the perfect crystal's, comes from structures that the learned potential relaxed and DFT didn't. Fixed settings of the search for hops, unless a run says otherwise: BFGS relaxes the defect's forms to 0.015 eV/Å or for 150 steps, whichever comes first. Each hop is first relaxed halfway along, in up to 5 of the roomiest ways past the atoms in between. Only hops that may bear on a barrier, and a few more, get a band, by one of those ways. Another way gets one only if its middle lies below that band's top, so a lower way can be missed. A band starts with 5 to 9 images between its ends, and has springs of 1 eV/Å² and the improved tangent. FIRE moves it to 0.3 eV/Å or for 25 steps, and then, with its top image climbing and looser limits for the others, to 0.04 eV/Å or for 80 steps. A band that passes a resting place is split there. A top image that hasn't settled is then moved on its own, by BFGS. A hop is given up if its ends relax to other places, if over 0.12 eV/Å is left on its top image, or if an atom jumps over 2.2 Å between images. In a larger cell BFGS relaxes each form and saddle to 0.01 eV/Å or for 110 steps, with a saddle kept from moving along its unstable mode, or along its band if none is found. It counts as lost there if its fastest atom's distance to one of its 4 nearest neighbours changes by over 0.3 Å. Any band still running 120 minutes into the search is stopped, and so is any relaxation at 180 minutes. Fixed settings of the denser bands in PET-MAD: up to 12 hops that still have no saddle, and may decide the easiest path or the barrier that was asked for, get such bands from two starts, and keep the lower. Those have 7 to 35 images between their ends, whatever number the run has set, and springs of 5 eV/Å². FIRE moves them whole for up to 250 steps, and only then do their top images climb, by BFGS. They are given up 220 minutes into the search, and in this potential the search's other two limits on time are 180 minutes longer than usual. Within one search, any second potential only recalculates the energies, with no atom moved, and its figures aren't given here."]}, "run_times": {"this_calculation": ["The learned potential PET-MAD, relaxations and nudged elastic bands for an interstitial's hops, then single points of the smaller cell in PET-OMat (73 atoms, at least 1 path, minima and saddles relaxed again with 289 atoms): 2.6 h on 16 vCPUs (AMD EPYC).", "The learned potential PET-OMat, relaxations and nudged elastic bands for an interstitial's hops, then single points of the smaller cell in PET-MAD (73 atoms, at least 4 paths, minima and saddles relaxed again with 289 atoms): 3.6 h on 16 vCPUs (AMD EPYC).", "Together these used 100 vCPU-hours."]}}